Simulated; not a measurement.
{"formula": "LaRuGe2", "space_group": "Pnma", "property": "relaxed structure and formation energy", "method": {"name": "r²SCAN", "program": "dft", "known_error": "On alloys and other crystals with few anions or none in our tests, it missed measured formation enthalpies by 0.05 eV per atom and volumes by 1.5% on average. Its competing phases and elements may have used any of our builds. Put on one zero, their energies agreed within 0.13 meV per atom in nine of ten, but about one magnetic run in fifty ended in another state."}, "notes": ["A learned potential took the relaxation's first steps, and DFT finished it. No distortion of lower symmetry was looked for, except any that an order of spins or orbitals brings, so the crystal may be unstable against one.", "The hull is built from a list of measured and predicted phases of these elements, in the same method. Most of those were relaxed by a learned potential and then loosely by DFT, which in a few left the potential's cell as it was.", "In our tests the cohesive energies of 22 transition metals missed by 0.4 eV per atom on average, and a compound carries its elements' errors in proportion.", "The states at the Fermi level are averaged over about 0.1 eV.", "A label such as Ge1 counts that element's sites, in the structure's order.", "The formation energy is relative to double hcp La, hcp Ru and diamond Ge."], "caution": "Some of these results are doubtful; see the notes after them.", "structure": {"cell": {"a": 7.207, "b": 4.339, "c": 10.514}, "sites": [["La", "4c", 0.1679, 0.25, 0.125], ["Ru", "4c", 0.4885, 0.25, 0.8897], ["Ge", "4c", 0.1398, 0.25, 0.8181], ["Ge", "4c", 0.1748, 0.25, 0.4201]], "relaxed_in": "r²SCAN", "before_relaxation": {"source": "a calculated one from the Alexandria database", "space_group": "Pnma", "cell": {"a": 7.196, "b": 4.375, "c": 10.556}, "sites": [["La", "4c", 0.1705, 0.25, 0.126], ["Ru", "4c", 0.4857, 0.25, 0.8906], ["Ge", "4c", 0.1355, 0.25, 0.8184], ["Ge", "4c", 0.1802, 0.25, 0.4208]]}}, "values": {"formation_energy_eV_per_atom": -0.718, "energy_above_hull_meV_per_atom": 39, "cohesive_energy_eV_per_atom": 5.21, "band_gap_eV": 0.0, "states_at_fermi_level_per_eV_per_atom": 0.48, "unenhanced_sommerfeld_coefficient_mJ_per_K2_per_mol_of_atoms": 1.13, "density_g_per_cm3": 7.78, "volume_Å3_per_atom": 20.55, "magnetic_order": "none", "dimensions_of_bonding": 3, "is_polar": false, "nearest_neighbours_Å": {"Ru–Ge": 2.41, "La–Ge": 3.1}, "neighbours": {"La": "10 Ge at 3.10 to 3.68 Å and 3 Ru (2 at 3.30 and 1 at 3.39 Å)", "Ru": "5 Ge at 2.41 to 2.62 Å, 2 Ru at 3.18 Å and 3 La (2 at 3.30 and 1 at 3.39 Å)", "Ge1": "2 Ru at 2.44 and 2.62 Å, 2 Ge at 2.76 Å and 5 La (2 at 3.16, 1 at 3.23 and 2 at 3.28 Å)", "Ge2": "3 Ru (1 at 2.41 and 2 at 2.49 Å), 2 Ge at 2.76 Å and 5 La at 3.10 to 3.68 Å"}, "lowest_mixture_of_other_formulas": [{"formula": "LaRu2Ge2", "space_group": "I4/mmm", "share_of_atoms": 0.536, "formation_energy_eV_per_atom": -0.738, "structure_is_from": "the Materials Project"}, {"formula": "La3Ge5", "space_group": "Fdd2", "share_of_atoms": 0.286, "formation_energy_eV_per_atom": -0.855, "structure_is_from": "the Materials Project"}, {"formula": "LaRuGe3", "space_group": "I4mm", "share_of_atoms": 0.179, "formation_energy_eV_per_atom": -0.658, "structure_is_from": "the Materials Project"}], "energy_above_that_mixture_meV_per_atom": 39}, "notes_on_the_results": {"notes": ["Another structure of this formula, one built by analogy with a form of LaRuSi₂, in space group P2_1/m, lies 35 meV per atom below the crystal. That structure has a formation energy of −0.754 eV per atom and 20.7 Å³ per atom, and is listed with 8 atoms in its primitive cell. On its own mesh of k-points, that structure's gap is zero in r²SCAN.", "No lower state came from starting with parallel or opposed spins."]}, "run_times": {"relaxation_and_ground_state": ["The learned potential PET-MAD, first guess at the structure, which DFT may not use (16 atoms): 8 s on 4 vCPUs (AMD EPYC).", "r²SCAN single point, 3 runs (16 atoms): from 22 s (120 k-points, light settings) to 28 s (36 k-points, spin-polarised) on 4 vCPUs (Intel Xeon), summing to 74 s.", "r²SCAN single point, 9 runs: from 7 s (16 atoms, 288 k-points) to 31 s (32 atoms, 60 k-points, spin-polarised, light settings) on 16 vCPUs, summing to 3.1 min.", "r²SCAN relaxation (16 atoms, 120 k-points, 7 steps): 12 s on 16 vCPUs (AMD EPYC).", "r²SCAN single point with band energies (16 atoms, 144 k-points, bands at 156 k-points): 32 s on 16 vCPUs (Intel Xeon).", "Together these used 67 vCPU-minutes."]}}